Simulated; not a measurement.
{"formula": "ScPd3Au2", "space_group": "Cmmm", "property": "Mössbauer parameters", "of": {"nucleus": "197Au"}, "method": {"name": "r²SCAN", "program": "dft", "known_error": "Those of linear gold(I) were 11 to 38% too small, and those of square-planar gold(III) up to 1.9 mm/s off, most of all where the measured one is near zero."}, "notes": ["Spin–orbit coupling is left out, which can move the gradients at and beside Au. In our tests it moved some heavy elements' by next to nothing, and Bi's in Bi₂Se₃ by over half."], "values": {"sites": {"Au": {"isomer_shift_mm_per_s": null, "quadrupole_splitting_mm_per_s": -1.27, "Vzz_1e21_V_per_m2": -11.6, "asymmetry": 0.4, "Vzz_axis": "along c"}}}, "structure": {"cell": {"a": 4.043, "b": 12.346, "c": 3.917}, "sites": [["Sc", "2a", 0, 0, 0], ["Pd", "2c", 0.5, 0, 0.5], ["Pd", "4j", 0, 0.1657, 0.5], ["Au", "4i", 0, 0.3366, 0]], "relaxed_in": "r²SCAN", "starting_structure": "a calculated one from the Alexandria database"}, "ground_state": {"method": "r²SCAN", "program": "dft", "energy_above_hull_meV_per_atom": 0, "magnetic_order": "none"}, "notes_on_the_results": {"notes": ["The parameters are for atoms at rest. Velocities are for the γ ray of 77.3 keV. The splitting has the sign of eQVzz, for the ground level's tabulated quadrupole moment Q of +547 mb (Stone, IAEA, INDC(NDS)-0833, 2021).", "At Au the isomer shift comes out as +2.37 mm/s.", "By Löwdin's projections in the DFT code, Au's d orbitals hold 9.69 electrons, and dxy + dx²−y² − (dxz + dyz)/2 − dz² is −0.02, with z along the axis of Vzz. These counts move charge from anions to cations, so they compare only between sites with like neighbours, and to about 0.03 electron. A positive imbalance makes Vzz more positive, but uneven p orbitals, which aren't counted, often outweigh it.", "The isomer shift is against a source in Pt, from the density at the nucleus by a straight line that is fitted to the measured shifts of 12 sites. It misses those by nearly a fifth of their range, so the shift isn't given as a value."]}, "run_times": {"this_property": ["r²SCAN single point with electric field gradients (6 atoms, 4,200 k-points): 2.1 min on 4 vCPUs (Intel Xeon).", "r²SCAN single point with electric field gradients on a coarser k-mesh as a check (6 atoms, 1,920 k-points): 72 s on 4 vCPUs (Intel Xeon).", "r²SCAN single point (6 atoms, 864 k-points): 22 s on 4 vCPUs (AMD EPYC).", "Together these used 15 vCPU-minutes."]}}